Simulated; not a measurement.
{"formula": "KPuO3", "space_group": "Pm-3m", "property": "relaxed structure and formation energy", "method": {"name": "r²SCAN+U (U = 1 eV on Pu)", "program": "dft", "known_error": "On 18 oxides and halides of Np and Pu in our tests, each left out of the fit of its elements' energies, it missed measured formation enthalpies by 0.04 eV per atom on average, but, partly against estimated enthalpies, it put some halides 0.05 to 0.27 too low."}, "notes": ["A learned potential took the relaxation's first steps, and DFT finished it. No distortion of lower symmetry was looked for, except any that an order of spins or orbitals brings, so the crystal may be unstable against one.", "The values with spin–orbit coupling rest on a further run, with no atom moved and the spins started along c. All the others leave it out.", "The hull is built from a list of measured and predicted phases of these elements, in the same method. Most of those were relaxed by a learned potential and then loosely by DFT, which in a few left the potential's cell as it was.", "The energies of the metals with a U, and of O₂, F₂ and Cl₂, each have a shift that is fitted to measured formation enthalpies.", "The density takes Pu's mass number as 244.", "The formation energy is relative to bcc K, Pu's fitted energy and O₂'s fitted energy.", "Our list of phases has no other structure of this formula, so none was compared.", "The relaxed crystal is itself among the listed phases, one from the Materials Project.", "The moments on plutonium are the spins alone, without the orbital moment, which opposes the spin and is usually as large or larger. The real moments on plutonium, and their order, may be quite different, or they may vanish.", "Plutonium has no stable isotope, so this crystal is radioactive.", "Its gap is called direct or indirect in the zone of the magnetic cell, which is twice as large as the crystal's primitive cell and folds its bands.", "The formation energy isn't corrected for spin–orbit coupling.", "In our tests on NpO₂ and PuO₂, the gap in r²SCAN+U was 0.9 to 1.4 eV too narrow (against the measured gaps in McCleskey et al., J. Appl. Phys. 113, 013515, 2013).", "With spin–orbit coupling a gap in r²SCAN+U is usually too narrow, so it needn't be nearer the real one than the gap without.", "r²SCAN+U can choose the wrong magnetic order, or give one to a crystal that really has none."], "caution": "Some of these results are doubtful; see the notes after them.", "structure": {"cell": {"a": 4.264}, "sites": [["K", "1a", 0, 0, 0], ["Pu", "1b", 0.5, 0.5, 0.5], ["O", "3c", 0, 0.5, 0.5]], "relaxed_in": "r²SCAN+U (U = 1 eV on Pu)", "before_relaxation": {"source": "a calculated one from the Materials Project", "space_group": "Pm-3m", "cell": {"a": 4.247}, "sites": [["K", "1a", 0, 0, 0], ["Pu", "1b", 0.5, 0.5, 0.5], ["O", "3c", 0, 0.5, 0.5]]}}, "values": {"formation_energy_eV_per_atom": -2.773, "energy_above_hull_meV_per_atom": 31, "band_gap_eV": 1.61, "gap_is_direct": false, "least_direct_gap_eV": 1.69, "density_g_per_cm3": 7.09, "volume_Å3_per_atom": 15.51, "magnetic_order": "antiferromagnetic", "kind_of_order_is_decided_in_this_method": true, "net_moment_μB_per_formula_unit": 0.0, "band_gap_with_spin_orbit_eV": 1.47, "dimensions_of_bonding": 3, "is_polar": false, "nearest_neighbours_Å": {"Pu–O": 2.13, "K–O": 3.02}, "neighbours": {"K": "12 O at 3.02 Å [KO₁₂ cuboctahedron]", "Pu": "6 O at 2.13 Å [PuO₆ octahedron]", "O": "2 Pu at 2.13 Å (180° apart) and 4 K at 3.02 Å"}, "shortest_distances_of_other_pairs_Å": {"K–Pu": 3.69}, "lowest_mixture_of_other_formulas": [{"formula": "K2PuO4", "space_group": "I4/mmm", "share_of_atoms": 0.7, "formation_energy_eV_per_atom": -2.456, "structure_is_from": "the Materials Project"}, {"formula": "PuO2", "space_group": "Fm-3m", "share_of_atoms": 0.3, "formation_energy_eV_per_atom": -3.613, "structure_is_from": "the Materials Project"}], "energy_above_that_mixture_meV_per_atom": 31}, "notes_on_the_results": {"notes": ["Through its 6 O, Pu shares corners with 6 Pu (Pu–O–Pu 180°). That count leaves out K.", "Occupations of the f shells' natural orbitals, out of 1 for each spin, with U = 1 eV on Pu: Pu, majority 0.98 × 3, 0.31 × 3, 0.00 and minority 0.20 × 3, 0.08 × 3, 0.00. These 5f orbitals are found without spin–orbit coupling, which would mix them, so the real states are combinations of them.", "The electrons with a U may settle in several states, and this is the lowest that a search found in this cell."]}, "run_times": {"relaxation_and_ground_state": ["r²SCAN+U single point, 14 runs: from 6 s (5 atoms, 256 k-points, light settings) to 35 s (10 atoms, 128 k-points, spin-polarised, light settings) on 4 vCPUs (Intel Xeon), summing to 3.8 min.", "r²SCAN+U search for the lowest filling of the orbitals, 2 runs (spin-polarised, light settings): 11 s (10 atoms, 16 k-points) and 65 s (5 atoms, 32 k-points) on 4 vCPUs (Intel Xeon).", "r²SCAN+U relaxation (5 atoms, 256 k-points, spin-polarised, 5 steps): 35 s on 4 vCPUs (Intel Xeon).", "r²SCAN+U single point with band energies, 4 runs (10 atoms, spin-polarised): from 24 s to 42 s (both of those: 6×6×6 k-mesh, bands at 13 k-points) on 4 vCPUs (Intel Xeon), summing to 2.3 min.", "r²SCAN+U+SOC single point with band energies (10 atoms, 4×4×4 k-mesh, bands at 8 k-points): 2.9 min on 4 vCPUs (Intel Xeon).", "r²SCAN+U+SOC single point with band energies (10 atoms, 4×4×4 k-mesh, with a search for the band edges over many further k-points): 77 s on 16 vCPUs (Intel Xeon).", "Together these used 64 vCPU-minutes."]}}